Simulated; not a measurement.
{"material": "rutile TiO₂ with 1 V for Ti and 1 N for O in 8 formula units, in the lowest arrangement found, stress-free", "wanted": "its energy against competing phases", "series": ["rutile TiO₂ with 1 M for Ti and 1 N for O in 8 formula units, in the lowest arrangement found, stress-free: M changes", "rutile TiO₂ with n times 1 V for Ti and 1 N for O, in the lowest arrangement found, stress-free: the share changes"], "method": "Plane-wave PAW DFT in VASP 6.6.1 (a patched build, r10), at 0 K and without spin, in a neutral periodic cell, Ti₇VO₁₅N. It has a cutoff of 600 eV, mostly the GW potentials, a correction for Pulay stress, and 16 k-points, moved a quarter of a step off Γ. The learned potential PET-MAD relaxed all 5 distinct arrangements of the added and missing atoms. It then searched for distortions from 184 shaken starts, and PBEsol relaxed its lowest 2 minima and went on from the lowest. The arrangements had two searches, of which the second and longer favoured symmetric ones, and replaced the first only if PBEsol put it 3 meV per formula unit lower. Each functional relaxed the atoms and the lattice itself, and went on downhill wherever a vibration at Γ was unstable, alone or with a strain, whose stiffness was taken from the learned potential. So only distortions with this cell's period were tried. Each other phase has its own search and relaxations, in a cell and on a k-mesh of its own. The α-PbO₂-type cell had no test of its vibrations in DFT. HSE06's energies are for the r²SCAN+rVV10 structures, as PBEsol's on a fine k-mesh plus the hybrid's change from it on a coarse one.", "definitions": "A formula unit is that of the undoped host, TiO₂, with its share of any added or missing atoms. Energies have no zero-point or thermal part, and no surfaces. A cell's framework is the bonds of the cations on Ti's sites, up to 1.3 times each one's mean length. The cell counts as its phase while it keeps most of the ideal framework's bonds, gains few others, and keeps roughly its shape, so it may be tilted, distorted, or rebuilt around a dopant. Coordinations are Hoppe's effective ones.", "known_errors": ["Against measurements, where the first method is judged by marks that were set beforehand.", "The enthalpy from undoped rutile to anatase, brookite and α-PbO₂-type TiO₂, in r²SCAN+rVV10, PBEsol, the LDA and HSE06: 3 changes are off by 169%, 287%, 240% and 305% of their mean size (mark 50%); the sign is right in 0, 0, 0 and 0 of 3 (mark 100%). That misses.", "Every method here puts undoped anatase, brookite and α-PbO₂-type TiO₂ below rutile, though all three are measured to lie above it.", "In four cases, finer k-meshes moved these energies by up to 1.5 meV per formula unit (6% of that difference), and HSE06's by up to 4 meV (1% of that one).", "A doped cell is one arrangement, and not an average over them. So the arrangement, and the cell's shape, can decide the sign of a change, and of a trend with the share.", "The learned potential slightly favours polar forms. Of the first 135 cells that were searched again from another seed, two ended lower, by 1 and 4 meV per formula unit. "], "the anatase phase's energy over the rutile one's, in meV per formula unit": {"r²SCAN+rVV10": 3.9, "PBEsol": -50.8, "LDA": -25.7, "HSE06": -75.5, "methods_agree_on_the_sign": "no"}, "the α-PbO₂-type phase's energy over the rutile one's, in meV per formula unit": {"r²SCAN+rVV10": -17.7, "PBEsol": -10.7, "LDA": -21.3, "HSE06": 9.7, "methods_agree_on_the_sign": "no"}, "changes": {"from": "rutile TiO₂, stress-free", "the anatase phase's energy over the rutile one's, in meV per formula unit": {"r²SCAN+rVV10": 8.2, "PBEsol": 12.0, "LDA": 8.9, "HSE06": 15.8, "methods_agree_on_the_sign": "yes"}, "the α-PbO₂-type phase's energy over the rutile one's, in meV per formula unit": {"r²SCAN+rVV10": 8.9, "PBEsol": 11.7, "LDA": 7.2, "HSE06": 15.9, "methods_agree_on_the_sign": "yes"}}, "each_phase_in_r²SCAN+rVV10": {"rutile": {"space_group": "Cm", "a_b_c_A": [4.596, 4.596, 2.944], "volume_per_formula_unit_A3": 31.1, "mean_bond_A_and_coordination": {"V": [1.821, 4.3], "Ti": [1.949, 5.8]}, "framework's_bonds": {"ideal": 48, "lost": 0, "new": 0}, "largest_shift_from_an_ideal_site_A": 0.27, "HSE06_gap_eV": 3.13}, "anatase": {"space_group": "Cm", "a_b_c_A": [3.82, 3.756, 9.422], "volume_per_formula_unit_A3": 33.8, "mean_bond_A_and_coordination": {"Ti": [1.945, 5.9], "V": [1.824, 4.5]}, "framework's_bonds": {"ideal": 48, "lost": 0, "new": 0}, "largest_shift_from_an_ideal_site_A": 0.28, "HSE06_gap_eV": 3.02}, "α-PbO₂-type": {"space_group": "P1", "a_b_c_A": [4.523, 5.511, 4.871], "volume_per_formula_unit_A3": 30.35, "mean_bond_A_and_coordination": {"Ti": [1.941, 5.5], "V": [1.823, 4.4]}, "framework's_bonds": {"ideal": 48, "lost": 0, "new": 0}, "largest_shift_from_an_ideal_site_A": 0.14, "HSE06_gap_eV": 3.55}}, "run_times": ["a search with the learned potential PET-MAD, 3 runs (24 atoms): 65 to 92 s each on 16 vCPUs (Intel Xeon).", "a search with the learned potential PET-MAD, 3 runs (24 atoms): 103 to 173 s each on 32 vCPUs (AMD EPYC, Intel Xeon).", "PBEsol relaxation in VASP, 10 runs (24 atoms): 99 to 768 s each on 16 vCPUs (AMD EPYC, Intel Xeon).", "PBEsol forces on displaced atoms in VASP, 12 runs (24 atoms): 799 to 1,323 s each on 16 vCPUs (AMD EPYC, Intel Xeon).", "r²SCAN+rVV10 relaxation in VASP, 4 runs (24 atoms): 357 to 1,819 s each on 16 vCPUs (AMD EPYC).", "PBEsol permittivity and Born charges by perturbation theory in VASP, 3 runs (24 atoms): 963 to 1,379 s each on 16 vCPUs (AMD EPYC).", "r²SCAN+rVV10 forces on displaced atoms in VASP, 8 runs (24 atoms): 674 to 1,913 s each on 16 vCPUs (AMD EPYC).", "r²SCAN+rVV10 relaxation under constant forces in VASP, 4 runs (24 atoms): 810 to 4,480 s each on 16 vCPUs (AMD EPYC).", "r²SCAN+rVV10 levels on a fine mesh in VASP (24 atoms): 860 s on 16 vCPUs (AMD EPYC).", "PBEsol relaxation under constant forces in VASP, 2 runs (24 atoms): 607 to 641 s each on 16 vCPUs (AMD EPYC).", "PBEsol levels on a fine mesh in VASP, 4 runs (24 atoms): 232 to 456 s each on 16 vCPUs (AMD EPYC).", "LDA relaxation in VASP, 3 runs (24 atoms): 150 to 403 s each on 16 vCPUs (AMD EPYC, Intel Xeon).", "LDA forces on displaced atoms in VASP, 4 runs (24 atoms): 316 to 794 s each on 16 vCPUs (AMD EPYC, Intel Xeon).", "LDA permittivity and Born charges by perturbation theory in VASP (24 atoms): 1,158 s on 16 vCPUs (Intel Xeon).", "LDA relaxation under constant forces in VASP, 2 runs (24 atoms): 348 to 496 s each on 16 vCPUs (AMD EPYC).", "LDA levels on a fine mesh in VASP (24 atoms): 372 s on 16 vCPUs (AMD EPYC).", "HSE06 single point in VASP, 3 runs (24 atoms): 571 to 775 s each on 32 vCPUs (AMD EPYC).", "dielectric-dependent hybrid single point in VASP (24 atoms): 1,267 s on 32 vCPUs (AMD EPYC)."]}